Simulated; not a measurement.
{"formula": "VCoNiZn", "space_group": "P4mm", "property": "Bader charges", "method": {"name": "r²SCAN, with Bader's analysis of the density", "program": "our DFT code", "known_error": "In our tests on over 100 crystals, our DFT code's and VASP's mean charges of an element differed by 0.01 e in the median, and by about 0.3 e at most, in perchlorates, where our DFT code's match a calculation with all the electrons."}, "notes": ["A Bader charge is not an oxidation state: in a salt it's usually smaller, and in an alloy it also counts how the atoms share the space.", "Our own script averages the atoms' charges, and gives any maximum of the density on a bond between two like atoms of a non-metal or metalloid to those atoms.", "Electrons between the atoms, as in an electride, count as an atom's unless the density has a maximum there.", "The remaining notes are on the crystal's structure and ground state.", "r²SCAN puts the magnetic metals Cr, Fe and Co too low in energy beside many of their compounds, so one that has been made can seem unstable, most of all where that element is among its competing phases.", "r²SCAN can give a metal moments that are too large, or that the real one lacks, and can choose the wrong order."], "caution": "The crystal's structure or ground state is in some doubt; see the notes after the results.", "values": {"mean_charges_e": {"V": 1.03, "Co": -0.53, "Ni": -0.6, "Zn": 0.1}, "mean_basin_volumes_Å3": {"V": 9.6, "Co": 12.9, "Ni": 13.1, "Zn": 11.8}}, "structure": {"cell": {"a": 2.883, "c": 5.701}, "sites": [["V", "1a", 0, 0, 0], ["Co", "1b", 0.5, 0.5, 0.2346], ["Ni", "1b", 0.5, 0.5, 0.7523], ["Zn", "1a", 0, 0, 0.4955]], "relaxed_in": "r²SCAN", "starting_structure": "a calculated one from the Alexandria database"}, "ground_state": {"method": "r²SCAN", "program": "our DFT code", "energy_above_hull_meV_per_atom": 54, "magnetic_order": "ferromagnetic"}, "notes_on_the_results": {"notes": ["The remaining notes are on the crystal's structure and ground state.", "The crystal's relaxation moved far from the starting structure."]}, "run_times": {"this_property": ["Our DFT code, r²SCAN single point with Bader charges (4 atoms, 4,410 k-points, spin-polarised): 2.2 min on 4 vCPUs (AMD EPYC)."]}}